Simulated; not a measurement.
{"material": "amorphous SiO₂/largely crystalline HfO₂ with an oxide layer of 50% Ba and 50% Rb", "family": "dipole layers between amorphous silica and largely crystalline hafnia", "design": {"dopant": "Ba", "codopant": "Rb", "share": 50}, "added_cations_1e14_per_cm2": {"Ba": 3.63, "Rb": 3.63}, "method": "Learned potentials made this structure. NEP89 quenched the two films, and PET-MAD relaxed them, and then, with every mass set to 25 u, melted the middle of the stack at 5000 K, held it at 3200 K for 4.5 ps, cooled it to 1400 K in 9 ps and then to 100 K, and relaxed it. r²SCAN at 500 eV (PAW, Γ point, dipole correction) then relaxed it for up to 12 steps, towards 0.12 eV/Å. Atoms tagged 0 stayed where the potentials put them, and those tagged 2 moved as one body. The undoped stacks' and crystalline oxides' values were calculated beforehand in the DFT code, with the same PAW files. A threshold shift is the vacuum step of a blank, which is the same stack with a layer of HfO₂, less this stack's.", "check_against_measurements": "This method missed its check: for six elements, differences between mean shifts were 0.32 V off, where 0.25 was allowed and predicting no change gives 0.44. That supports a large change's direction, and not its size. The other quantities are unchecked. No measured shift was compared for Ba. No measured shift was compared for Rb.", "limits": "There is no silicon channel, gate metal or fixed charge, and the layer was put at the interface by hand. The potentials have no explicit long-range electrostatics. PET-MAD's energies favour large dipoles more than r²SCAN's do, so it probably exaggerates differences between layers. The slab's free faces can set its gap. The melt's height is fixed by an assumed volume for each oxide, which the added thickness mostly repeats.", "note": "This is one small glass. Its step scatters from glass to glass by 0.6 to 1.2 V, depending on the layer, so only the mean of many is a prediction. A state's shares are as the DFT code divides it among the atoms, and another division would give other shares.", "zero_of_the_shifts": "The blank only adds HfO₂ to HfO₂, which should shift nothing, yet its vacuum step lies 0.26 ± 0.05 V from that of the stack with no layer, for an unknown cause. So the zero of these shifts is unsure by about that much, and those from the blank were mostly more negative than the measured ones.", "threshold_shift_of_all_cells_V": {"mean": -1.64, "standard_error": 0.106, "cells": 126, "mean_from_the_stack_with_no_layer": -1.378}, "r2SCAN": {"vacuum_step_hafnia_less_silica_eV": 0.554, "slab_gap_eV": 3.285, "highest_filled_state_shares": {"O": 0.95, "Si": 0.02, "Hf": 0.01, "Rb": 0.01, "Ba": 0.02}, "lowest_empty_state_shares": {"O": 0.66, "Si": 0.25, "Hf": 0.0, "Rb": 0.08, "Ba": 0.01}, "threshold_shift_V": -1.47, "largest_force_left_eV_per_angstrom": 0.202, "dopants": {"Ba": {"effective_coordination_number": 5.52, "oxygen_bond_angstrom": 2.687, "share_of_its_oxygens_on_Si": 0.65, "share_of_its_oxygens_on_Hf": 0.6}, "Rb": {"effective_coordination_number": 5.08, "oxygen_bond_angstrom": 2.928, "share_of_its_oxygens_on_Si": 0.83, "share_of_its_oxygens_on_Hf": 0.28}}, "Si_O_Si_bridges": 41, "oxygens_on_one_Si": 14, "O_O_bonds": 0}, "structure_from_the_learned_potentials": {"cell_angstrom": [10.5, 10.5, 30.0], "elements": "O O O O O O O O O O Si O O Si O Si O Si Si Si O O Si O Si Si O O O O O O O O O Si Si Si Si O O O O Si Si Si Si O O O O O O Si O Si Si Si O Si Si O O O Si O O O O O O O O O Hf O O Hf O O O O Hf Hf O Hf Hf O O O O O O O Hf Hf Hf O O O Hf O O O O Hf O O O O O Hf Hf O O O O Hf O O O Hf Hf O O Hf Hf O O O Hf O Hf O O Hf Hf O Hf O Hf O O O O Rb Ba O Rb O Ba O Rb Ba O Rb O Ba", "tags": "11111101011001100110110011000111111010000000110010101101010001010100000021221212222211112112111112211221111222121222221121212211222221111121221111111111111111", "positions_angstrom": [[1.797, 5.274, 11.89], [4.059, 4.442, 13.054], [9.516, 9.705, 11.108], [1.076, 0.757, 10.566], [9.715, 5.24, 11.226], [2.75, 9.04, 16.714], [4.453, 9.65, 7.011], [7.817, 3.268, 16.11], [8.537, 1.467, 6.562], [8.328, 7.321, 10.547], [3.291, 4.575, 11.692], [7.376, 3.233, 5.249], [0.946, 4.693, 7.251], [8.007, 2.188, 17.237], [5.423, 7.768, 11.011], [6.876, 3.673, 9.172], [5.668, 2.308, 6.774], [5.705, 9.195, 11.833], [1.477, 2.372, 10.659], [7.638, 4.477, 6.29], [7.448, 4.786, 10.194], [6.959, 2.135, 9.723], [7.037, 1.801, 6.034], [3.736, 7.984, 9.07], [1.999, 10.444, 16.964], [10.374, 10.294, 9.842], [4.227, 7.091, 6.663], [0.634, 2.072, 6.842], [2.06, 8.692, 7.144], [8.192, 6.226, 14.813], [7.403, 8.516, 15.849], [4.012, 5.597, 10.561], [5.743, 10.473, 10.761], [0.427, 3.028, 11.788], [0.192, 7.127, 15.24], [10.15, 5.696, 7.275], [9.66, 6.559, 14.192], [1.544, 3.213, 7.58], [5.978, 0.838, 9.421], [6.539, 0.26, 5.657], [0.088, 8.867, 8.976], [5.784, 6.479, 8.64], [7.687, 3.846, 7.788], [4.573, 2.698, 7.9], [6.979, 6.97, 15.735], [4.713, 6.908, 9.839], [0.469, 8.68, 7.394], [9.09, 5.178, 6.149], [6.861, 6.306, 17.232], [5.279, 3.87, 8.815], [7.293, 8.998, 12.291], [10.352, 9.984, 6.619], [2.918, 2.97, 11.202], [8.676, 8.411, 11.722], [9.738, 0.863, 8.749], [0.339, 4.648, 12.17], [5.798, 6.813, 7.032], [8.728, 5.818, 10.135], [4.536, 1.378, 8.856], [9.944, 0.983, 7.149], [3.575, 8.362, 7.481], [5.544, 6.643, 15.08], [6.461, 5.6, 6.203], [6.691, 1.217, 17.368], [6.073, 9.755, 6.874], [4.727, 9.445, 13.031], [9.519, 5.755, 8.768], [6.605, 8.215, 6.722], [3.15, 3.108, 7.239], [6.627, 10.364, 8.29], [1.504, 2.949, 9.168], [10.481, 7.232, 6.877], [4.779, 1.407, 22.934], [1.126, 5.214, 19.144], [1.277, 8.128, 24.323], [1.274, 9.382, 22.74], [3.107, 1.117, 17.254], [6.526, 5.544, 23.223], [1.299, 2.434, 19.076], [1.279, 6.657, 22.935], [6.525, 4.169, 24.693], [8.273, 9.384, 22.74], [10.026, 5.545, 23.223], [4.779, 2.877, 24.325], [3.038, 5.287, 20.942], [1.298, 3.87, 20.62], [10.032, 1.334, 19.285], [10.038, 5.247, 21.18], [8.276, 6.66, 22.933], [8.396, 5.315, 19.207], [4.818, 10.493, 19.19], [1.28, 4.131, 22.743], [6.524, 10.496, 21.123], [8.105, 2.662, 18.879], [3.017, 6.482, 19.03], [1.314, 9.124, 20.513], [3.102, 1.379, 19.338], [3.028, 1.729, 24.751], [3.026, 4.17, 24.701], [6.575, 8.007, 20.739], [8.23, 3.936, 20.64], [10.022, 1.73, 24.75], [3.028, 6.98, 24.751], [6.549, 5.31, 21.061], [9.459, 1.425, 17.234], [6.609, 6.55, 19.253], [3.053, 2.778, 20.861], [6.526, 9.42, 24.698], [8.277, 1.412, 22.924], [4.777, 6.659, 22.932], [2.901, 0.052, 20.957], [10.024, 0.294, 23.224], [4.775, 3.947, 20.625], [6.525, 6.978, 24.75], [10.026, 6.98, 24.749], [4.783, 9.383, 22.738], [4.774, 4.132, 22.742], [3.026, 0.294, 23.223], [10.079, 8.016, 21.023], [9.937, 2.772, 20.72], [1.276, 1.407, 22.94], [4.77, 9.03, 20.585], [4.778, 8.128, 24.323], [10.198, 0.053, 20.939], [3.027, 9.421, 24.692], [8.277, 2.878, 24.319], [6.464, 1.268, 19.496], [6.534, 2.76, 20.895], [8.277, 4.136, 22.737], [6.531, 1.727, 24.748], [8.276, 8.129, 24.324], [10.025, 4.172, 24.694], [6.529, 0.292, 23.222], [4.79, 2.548, 19.05], [1.237, 10.402, 18.621], [10.052, 6.549, 19.634], [8.305, 9.142, 20.636], [4.833, 7.754, 18.907], [1.277, 2.88, 24.327], [3.013, 8.01, 20.689], [3.028, 5.542, 23.228], [10.022, 9.422, 24.695], [8.481, 7.824, 19.023], [10.296, 5.061, 13.65], [3.052, 5.876, 17.173], [3.528, 1.283, 13.495], [5.252, 9.591, 16.753], [0.952, 0.243, 15.804], [6.435, 5.562, 12.746], [9.472, 7.603, 12.894], [5.2, 4.276, 16.682], [4.931, 5.234, 19.079], [0.44, 4.181, 16.712], [9.653, 9.042, 16.836], [8.274, 0.082, 19.248], [9.534, 1.56, 14.295], [1.136, 7.713, 18.969], [2.921, 7.148, 14.967]]}, "structure_after_r2SCAN": {"cell_angstrom": [10.5, 10.5, 30.0], "elements": "O O O O O O O O O O Si O O Si O Si O Si Si Si O O Si O Si Si O O O O O O O O O Si Si Si Si O O O O Si Si Si Si O O O O O O Si O Si Si Si O Si Si O O O Si O O O O O O O O O Hf O O Hf O O O O Hf Hf O Hf Hf O O O O O O O Hf Hf Hf O O O Hf O O O O Hf O O O O O Hf Hf O O O O Hf O O O Hf Hf O O Hf Hf O O O Hf O Hf O O Hf Hf O Hf O Hf O O O O Rb Ba O Rb O Ba O Rb Ba O Rb O Ba", "tags": "11111101011001100110110011000111111010000000110010101101010001010100000021221212222211112112111112211221111222121222221121212211222221111121221111111111111111", "positions_angstrom": [[1.829, 5.227, 11.384], [3.924, 4.542, 13.018], [9.534, 9.796, 11.059], [1.179, 0.729, 10.498], [9.646, 5.074, 11.232], [3.236, 9.193, 16.232], [4.453, 9.65, 7.011], [8.193, 3.359, 15.34], [8.537, 1.467, 6.562], [8.404, 7.317, 10.53], [3.344, 4.586, 11.561], [7.376, 3.233, 5.249], [0.946, 4.693, 7.251], [8.481, 2.408, 16.568], [5.448, 7.823, 11.009], [6.876, 3.673, 9.172], [5.668, 2.308, 6.774], [5.821, 9.2, 11.849], [1.611, 2.336, 10.632], [7.638, 4.477, 6.29], [7.422, 4.809, 10.172], [6.962, 2.138, 9.718], [7.037, 1.801, 6.034], [3.736, 7.984, 9.07], [2.436, 10.571, 16.419], [10.427, 10.313, 9.818], [4.227, 7.091, 6.663], [0.634, 2.072, 6.842], [2.06, 8.692, 7.144], [8.531, 6.238, 14.352], [7.817, 8.627, 15.199], [4.143, 5.599, 10.516], [5.8, 10.481, 10.767], [0.578, 2.987, 11.765], [0.5, 7.264, 15.032], [10.15, 5.696, 7.275], [10.029, 6.662, 13.955], [1.544, 3.213, 7.58], [5.978, 0.838, 9.421], [6.539, 0.26, 5.657], [0.088, 8.867, 8.976], [5.784, 6.479, 8.64], [7.687, 3.846, 7.788], [4.573, 2.698, 7.9], [7.335, 7.093, 15.162], [4.762, 6.95, 9.85], [0.469, 8.68, 7.394], [9.09, 5.178, 6.149], [7.219, 6.492, 16.67], [5.279, 3.87, 8.815], [7.412, 9.004, 12.24], [10.352, 9.984, 6.619], [3.074, 2.936, 11.105], [8.793, 8.438, 11.661], [9.738, 0.863, 8.749], [0.472, 4.633, 11.993], [5.798, 6.813, 7.032], [8.735, 5.798, 10.147], [4.536, 1.378, 8.856], [9.944, 0.983, 7.149], [3.575, 8.362, 7.481], [5.948, 6.703, 14.454], [6.461, 5.6, 6.203], [7.237, 1.34, 16.726], [6.073, 9.755, 6.874], [4.907, 9.508, 13.094], [9.519, 5.755, 8.768], [6.605, 8.215, 6.722], [3.15, 3.108, 7.239], [6.627, 10.364, 8.29], [1.504, 2.949, 9.168], [10.481, 7.232, 6.877], [5.308, 1.634, 22.308], [1.63, 5.413, 18.526], [1.806, 8.355, 23.698], [1.803, 9.609, 22.115], [3.524, 1.298, 16.618], [7.054, 5.771, 22.597], [1.831, 2.635, 18.469], [1.808, 6.884, 22.31], [7.054, 4.396, 24.068], [8.802, 9.611, 22.115], [10.555, 5.772, 22.598], [5.307, 3.104, 23.699], [3.532, 5.502, 20.336], [1.808, 4.085, 20.003], [10.554, 1.549, 18.661], [10.56, 5.461, 20.547], [8.805, 6.887, 22.308], [8.901, 5.549, 18.583], [5.334, 10.721, 18.551], [1.808, 4.358, 22.118], [7.05, 10.725, 20.481], [8.515, 2.936, 18.18], [3.518, 6.716, 18.482], [1.819, 9.327, 19.933], [3.637, 1.597, 18.723], [3.557, 1.956, 24.125], [3.555, 4.397, 24.076], [7.084, 8.236, 20.154], [8.732, 4.163, 20.004], [10.55, 1.958, 24.125], [3.557, 7.208, 24.126], [7.071, 5.525, 20.445], [9.972, 1.711, 16.6], [7.097, 6.776, 18.686], [3.58, 2.99, 20.239], [7.055, 9.648, 24.073], [8.806, 1.639, 22.299], [5.305, 6.886, 22.306], [3.42, 0.273, 20.316], [10.553, 0.521, 22.598], [5.294, 4.145, 20.025], [7.054, 7.205, 24.125], [10.555, 7.207, 24.124], [5.311, 9.61, 22.113], [5.302, 4.359, 22.117], [3.555, 0.522, 22.598], [10.577, 8.228, 20.405], [10.422, 2.993, 20.05], [1.804, 1.634, 22.315], [5.286, 9.269, 19.97], [5.307, 8.355, 23.697], [10.719, 0.28, 20.324], [3.556, 9.648, 24.067], [8.805, 3.105, 23.694], [6.983, 1.483, 18.846], [7.052, 2.968, 20.261], [8.805, 4.363, 22.112], [7.06, 1.954, 24.122], [8.804, 8.356, 23.699], [10.554, 4.399, 24.069], [7.058, 0.519, 22.597], [5.301, 2.769, 18.401], [1.668, 10.591, 18.004], [10.562, 6.76, 19.008], [8.814, 9.368, 20.03], [5.338, 7.986, 18.32], [1.805, 3.107, 23.702], [3.536, 8.236, 20.114], [3.556, 5.769, 22.602], [10.55, 9.649, 24.07], [8.964, 8.052, 18.421], [10.746, 5.202, 13.473], [3.551, 6.075, 16.626], [3.5, 1.327, 13.538], [5.701, 9.783, 16.091], [1.421, 0.316, 15.208], [6.856, 4.482, 12.971], [9.842, 7.729, 12.672], [5.535, 4.471, 16.199], [5.415, 5.463, 18.522], [1.21, 4.232, 16.107], [9.965, 9.312, 16.338], [8.812, 0.314, 18.628], [9.77, 1.298, 13.74], [1.668, 7.925, 18.403], [3.327, 7.335, 14.448]]}, "run_times": ["melt and quench of 2 cells with the learned potential PET-MAD, 64 runs (158 atoms): 2,030 to 7,822 s each on 4 vCPUs (AMD EPYC, Intel Xeon).", "r²SCAN relaxation, 126 runs (158 atoms): 132 to 1,208 s each on 16 vCPUs (AMD EPYC, Intel Xeon).", "HSE06 single point, 4 runs (158 atoms): 403 to 913 s each on 16 vCPUs (AMD EPYC, Intel Xeon)."]}